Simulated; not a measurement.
{"formula": "CaCoRu2B2", "space_group": "Cmmm", "property": "orbital make-up of the electronic states", "method": {"name": "r²SCAN, with Löwdin's projections of the states", "program": "our DFT code", "known_error": "In our tests on 61 crystals, our DFT code and VASP agreed within 0.05 eV on a centre and 1 point on a share nine times in ten, but another choice of orbitals often changes a share by 10 to 60% of itself, and typically moves a centre by 0.1 eV, or by 0.3 for an early metal's d and 0.7 for a metal's p."}, "notes": ["Our DFT code projects the states on free atoms' orbitals, made orthogonal by Löwdin's method, and our own script averages over energy, so counts and shares are approximate.", "A shell's centre is the mean energy of the middle 80% of its filled states, over all its element's atoms, and its marks are the means around their 10% and 90% points. Its count includes its share of the bonds, so a formally empty shell has one too.", "Energies are from the Fermi level, and states are counted down to −12 eV, or −17 for B 2p. A shell may have gaps between its marks, so its centre is a mean and needn't be a level. Weight in a distant band can pull a mark far out, and the centre too.", "Densities of states are of both spins, and are converged to about 5%, except beside narrow peaks and in dips. Those at the Fermi level are averaged over about 0.1 eV, so beside a steep edge they take in its tail.", "The rest of the states lies in shells that aren't named, such as most elements' outer s, or in no orbital, as between the atoms. Most metals' empty p shells aren't projected on, so their neighbours' counts and shares take in part of that weight.", "The empty d shell of Ca is projected on for the shares, and not for the counts.", "The d shell of Ca is wide enough to take in part of the neighbours' states, so its weight at the Fermi level can be too high.", "The remaining notes are on the crystal's structure and ground state.", "r²SCAN puts the magnetic metals Cr, Fe and Co too low in energy beside many of their compounds, so one that has been made can seem unstable, most of all where that element is among its competing phases.", "r²SCAN can give a metal moments that are too large, or that the real one lacks, and can choose the wrong order."], "structure": {"cell": {"a": 5.712, "b": 8.91, "c": 2.968}, "sites": [["Ca", "2a", 0, 0, 0], ["Co", "2c", 0.5, 0, 0.5], ["Ru", "4f", 0.25, 0.25, 0.5], ["B", "4i", 0, 0.3235, 0]], "relaxed_in": "r²SCAN", "starting_structure": "a calculated one, made by putting other elements into a structure from the Materials Project or the Crystallography Open Database and relaxing it with the learned potential PET-OMat"}, "values": {"filled_shells": {"Co 3d": {"electrons_per_atom": 7.6, "centre_eV": -2.87, "lower_mark_eV": -4.8, "upper_mark_eV": -0.9}, "Ru 4d": {"electrons_per_atom": 7.4, "centre_eV": -2.61, "lower_mark_eV": -5.8, "upper_mark_eV": -0.6}, "B 2p": {"electrons_per_atom": 2.5, "centre_eV": -3.93, "lower_mark_eV": -6.1, "upper_mark_eV": -1.5}}, "states_at_the_fermi_level_per_eV_per_atom": 0.49, "mean_states_per_eV_per_atom_in_ranges_from_the_fermi_level": {"−1.5 to 0 eV": 0.81, "−0.3 to 0 eV": 0.52, "0 to 0.3 eV": 0.48, "0 to 1.5 eV": 0.41}, "shares_at_the_fermi_level_percent": {"Ru 4d": 50, "Co 3d": 29, "B 2p": 10, "Ca 3d": 5, "the rest": 6}, "states_at_the_fermi_level_per_eV_per_atom_of_its_element": {"Ca 3d": 0.14, "Co 3d": 0.86, "Ru 4d": 0.73, "B 2p": 0.14}}, "ground_state": {"method": "r²SCAN", "program": "our DFT code", "energy_above_hull_meV_per_atom": 60, "magnetic_order": "antiferromagnetic"}, "notes_on_the_results": {"notes": ["Within 1.5 eV of the Fermi level the density of states, per eV and atom and averaged over about 0.1 eV, is highest (1.12) at −1.25 eV. Within 1.5 eV of the Fermi level it is lowest (0.29) at +1.25 eV.", "The remaining notes are on the crystal's structure and ground state.", "Against the structure on which the magnetic orders were first compared, the lowest one's relaxation shifts atoms by up to 0.05 Å."]}, "run_times": {"this_property": ["Our DFT code, r²SCAN single point with density of states, 2 runs (12 atoms, 288 k-points, 2,112-point k-mesh for the density of states, spin-polarised): 1.7 min each on 16 vCPUs (AMD EPYC).", "Of these, the runs added for the analysis of the shells (methods run: r²SCAN) used 27 vCPU-minutes.", "Of these, the runs added for the analysis of the Fermi level (methods run: r²SCAN) used 27 vCPU-minutes.", "A calculation may also rest on runs that weren't added for it."]}}